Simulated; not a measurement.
{"formula": "Cu8O7", "space_group": "I-4m2", "property": "relaxed structure and formation energy", "method": {"name": "r²SCAN", "program": "dft", "known_error": "On oxides and halides in our tests, it missed measured formation enthalpies by 0.07 eV per atom and volumes by 1% on average. Its competing phases and elements may have used any of our builds. Put on one zero, their energies agreed within 0.13 meV per atom in nine of ten, but about one magnetic run in fifty ended in another state."}, "notes": ["A learned potential took the relaxation's first steps, and DFT finished it. No distortion of lower symmetry was looked for, except any that an order of spins or orbitals brings, so the crystal may be unstable against one.", "The hull is built from a list of measured and predicted phases of these elements, in the same method. Most of those were relaxed by a learned potential and then loosely by DFT, which in a few left the potential's cell as it was.", "In our tests the cohesive energies of 22 transition metals missed by 0.4 eV per atom on average, and a compound carries its elements' errors in proportion.", "The states at the Fermi level are averaged over about 0.1 eV.", "A label such as Cu1 counts that element's sites, in the structure's order.", "The formation energy is relative to fcc Cu and O₂ molecules.", "r²SCAN binds monovalent Cu in oxides too weakly against divalent Cu and the metal, by about 0.1 eV for each Cu atom in our test against measurement. So it makes Cu₂O unstable against CuO and Cu, though the real one is stable.", "Without a U, r²SCAN can turn an insulating oxide or halide with moments into a metal.", "r²SCAN can give a metal moments that are too large, or that the real one lacks, and can choose the wrong order."], "caution": "Some of these results are doubtful; see the notes after them.", "structure": {"cell": {"a": 5.758, "c": 10.097}, "sites": [["Cu", "8i", 0.2537, 0, 0.134], ["Cu", "8i", 0.2534, 0, 0.6211], ["O", "2a", 0, 0, 0], ["O", "2b", 0, 0, 0.5], ["O", "2c", 0, 0.5, 0.25], ["O", "4e", 0, 0, 0.2527], ["O", "4f", 0, 0.5, 0.5145]], "relaxed_in": "r²SCAN", "before_relaxation": {"source": "a calculated one from the Alexandria database", "space_group": "I-4m2", "cell": {"a": 5.848, "c": 10.126}, "sites": [["Cu", "8i", 0.2527, 0, 0.1344], ["Cu", "8i", 0.2544, 0, 0.6206], ["O", "2a", 0, 0, 0], ["O", "2b", 0, 0, 0.5], ["O", "2c", 0, 0.5, 0.25], ["O", "4e", 0, 0, 0.2544], ["O", "4f", 0, 0.5, 0.5154]]}}, "values": {"formation_energy_eV_per_atom": -0.634, "energy_above_hull_meV_per_atom": 86, "cohesive_energy_eV_per_atom": 4.04, "band_gap_eV": 0.0, "states_at_fermi_level_per_eV_per_atom": 0.14, "unenhanced_sommerfeld_coefficient_mJ_per_K2_per_mol_of_atoms": 0.34, "density_g_per_cm3": 6.16, "volume_Å3_per_atom": 11.16, "magnetic_order": "ferrimagnetic", "kind_of_order_is_decided_in_this_method": false, "net_moment_μB_per_formula_unit": 0.0, "dimensions_of_bonding": 3, "is_polar": false, "nearest_neighbours_Å": {"Cu–O": 1.86}, "neighbours": {"Cu1": "3 O (1 at 1.86, 1 at 1.89 and 1 at 1.99 Å) and 4 Cu (1 at 2.84, 2 at 2.88 and 1 at 2.92 Å)", "Cu2": "4 O at 1.90 to 1.97 Å and 4 Cu (1 at 2.84, 2 at 2.88 and 1 at 2.92 Å) [CuO₄ square, angles 81 to 96°]", "O1": "4 Cu at 1.99 Å", "O2, O3, O4 and O5": "4 Cu at 1.86 to 1.97 Å"}, "lowest_mixture_of_other_formulas": [{"formula": "CuO", "space_group": "C2/c", "share_of_atoms": 0.933, "formation_energy_eV_per_atom": -0.771, "structure_is_from": "the Materials Project"}, {"formula": "Cu", "share_of_atoms": 0.067}], "energy_above_that_mixture_meV_per_atom": 86}, "notes_on_the_results": {"notes": ["Through its 3 O, Cu1 shares an edge with 1 Cu, and corners with 7 Cu (Cu–O–Cu 99 to 117°). Through its 4 O, Cu2 shares edges with 2 Cu, and corners with 8 Cu (Cu–O–Cu 114 to 117°).", "Another structure of this formula, one from the Materials Project in space group Cm, lies 10 meV per atom below the crystal. That structure has a formation energy of −0.644 eV per atom and 11.1 Å³ per atom, and is listed with 15 atoms in its primitive cell. On its own mesh of k-points, that structure's gap is zero in r²SCAN (a full calculation may find another magnetic order, and a gap that differs by about 1 eV).", "The magnetic order is undecided, since the lowest states are too close to rank with confidence.", "In its magnetic order, a distortion strains the crystal by up to 2.1% and shifts atoms by up to 0.06 Å, which is averaged out in the structure that is given.", "It has no gap, as the valence and conduction bands overlap, by at least 0.32 eV."]}, "run_times": {"relaxation_and_ground_state": ["The learned potential PET-MAD, first guess at the structure, which DFT may not use (15 atoms): 12 s on 4 vCPUs (AMD EPYC).", "r²SCAN single point, 5 runs (15 atoms): from 16 s (75 k-points, spin-polarised) to 28 s (6×6×6 k-mesh, spin-polarised, light settings) on 4 vCPUs (AMD EPYC), summing to 1.9 min.", "r²SCAN single point, 38 runs (spin-polarised): from 12 s (15 atoms, 200 k-points, light settings) to 65 s (30 atoms, 300 k-points) on 16 vCPUs, summing to 16 min.", "r²SCAN relaxation, 4 runs (spin-polarised): from 20 s (15 atoms, 5×5×5 k-mesh, 5 steps) to 65 s (30 atoms, 128 k-points, 6 steps) on 16 vCPUs (AMD EPYC), summing to 2.6 min.", "r²SCAN single point, 11 runs (15 atoms, 200 k-points, spin-polarised, light settings): 28 to 77 s each on 16 vCPUs (AMD EPYC), summing to 8.9 min.", "r²SCAN single point with band energies, 4 runs (15 atoms, 600 k-points, spin-polarised): from 52 s (bands at 11 k-points) to 1.8 min (bands at 398 k-points) on 16 vCPUs (AMD EPYC), summing to 5.2 min.", "Together these used 8.8 vCPU-hours."]}}